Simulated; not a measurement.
{"formula": "BaRu6O12", "space_group": "P4/n", "property": "Bader charges", "method": {"name": "r²SCAN, with Bader's analysis of the density", "program": "our DFT code", "known_error": "In our tests on over 100 crystals, our DFT code's and VASP's mean charges of an element differed by 0.01 e in the median, and by about 0.3 e at most, in perchlorates, where our DFT code's match a calculation with all the electrons."}, "notes": ["Sites are numbered by element in the order of the structure's list, and are given only where an element's atoms differ by 0.05 e or more.", "A Bader charge is not an oxidation state: in a salt it's usually smaller, and in an alloy it also counts how the atoms share the space.", "Our own script averages the atoms' charges, and gives any maximum of the density on a bond between two like atoms of a non-metal or metalloid to those atoms.", "Electrons between the atoms, as in an electride, count as an atom's unless the density has a maximum there.", "The remaining notes are on the crystal's structure and ground state.", "Without a U, r²SCAN can turn an insulating oxide or halide with moments into a metal.", "r²SCAN can give a metal moments that are too large, or that the real one lacks, and can choose the wrong order."], "caution": "The crystal's structure or ground state is in some doubt; see the notes after the results.", "values": {"mean_charges_e": {"Ba": 1.68, "Ru": 1.74, "O": -1.01}, "charges_of_unlike_sites_e": {"O1": -1.06, "O2": -1.06, "O3": -1.08, "O4": -0.97, "O5": -0.96, "O6": -0.94}, "mean_basin_volumes_Å3": {"Ba": 24.9, "Ru": 11.2, "O": 11.4}}, "structure": {"origin_choice": 2, "cell": {"a": 9.883, "c": 9.452}, "sites": [["Ba", "2c", 0.25, 0.25, 0.1254], ["Ba", "2c", 0.25, 0.25, 0.7055], ["Ru", "8g", 0.0816, 0.6008, 0.9171], ["Ru", "8g", 0.08, 0.6053, 0.5829], ["Ru", "8g", 0.0817, 0.6037, 0.2502], ["O", "8g", 0.0515, 0.4006, 0.2487], ["O", "8g", 0.0517, 0.4008, 0.5843], ["O", "8g", 0.0543, 0.3965, 0.9168], ["O", "8g", 0.0892, 0.7947, 0.9163], ["O", "8g", 0.0906, 0.7969, 0.2503], ["O", "8g", 0.0927, 0.7975, 0.5832]], "relaxed_in": "r²SCAN", "starting_structure": "a calculated one from the Materials Project"}, "ground_state": {"method": "r²SCAN", "program": "our DFT code", "energy_above_hull_meV_per_atom": 13, "magnetic_order": "antiferromagnetic"}, "notes_on_the_results": {"notes": ["The remaining notes are on the crystal's structure and ground state.", "The ground state leaves out spin–orbit coupling, which is strong on Ru, and can change or remove the moments, and with them the order and any gap."]}, "run_times": {"this_property": ["Our DFT code, r²SCAN single point with Bader charges (76 atoms, 96 k-points, spin-polarised): 18 min on 16 vCPUs (AMD EPYC)."]}}